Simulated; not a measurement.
{"material": "amorphous Si₆₀Al₂₅B₁₅ oxynitride with 42% N", "nominal_atomic_percent": {"Al": 10.05, "B": 6.03, "N": 25.12, "O": 34.68, "Si": 24.12}, "how_its_cells_were_made": "The learned potential PET-MAD-S 1.6 cooled 6 melts of about 100 atoms (starting temperature 4000 to 4400 K) at 110 to 120 K/ps, with its pressure corrected to DFT's, to 45% of their starting temperature, and then to 300 K in a few ps. VASP, in r²SCAN+rVV10 without spin, then relaxed each glass's atoms and volume at 0 K. Springs kept the hot anions from pairing. So fast a quench leaves more disorder than a real glass has, and the composition may really crystallise or unmix.", "cell": "Number 4 of 6. One cell's values scatter about the glass's.", "atoms_in_the_cell": {"Al": 10, "B": 6, "N": 24, "O": 34, "Si": 23}, "structure": {"method": "A learned potential's quench, last relaxed in r²SCAN+rVV10 by our DFT code.", "cubic_cell_side_angstrom": 10.348, "positions_angstrom": {"Al": [[6.33, 4.34, 3.95], [9.3, 3.14, 2.62], [7.27, 7.37, 9.72], [6.56, 9.02, 5.42], [8.67, 6.92, 6.84], [4.43, 0.57, 2.06], [7.35, 5.1, 1.43], [0.85, 1.47, 8.92], [9.19, 5.77, 4.09], [9.63, 8.71, 4.97]], "B": [[2.73, 0.41, 0.46], [3.09, 7.21, 8.94], [0.2, 7.89, 2.5], [2.54, 5.23, 0.1], [5.6, 2.99, 1.19], [7.21, 1.4, 2.3]], "N": [[8.97, 4.21, 1.12], [2.61, 8.04, 7.83], [7.79, 2.22, 3.35], [7.44, 1.38, 9.54], [2.78, 1.16, 1.61], [4.25, 7.64, 9.78], [1.42, 1.65, 7.21], [5.29, 5.27, 7.53], [2.79, 5.75, 9.08], [1.57, 0.18, 9.98], [6.67, 0.6, 5.51], [6.34, 5.74, 10.17], [7.49, 3.64, 8.53], [0.09, 9.21, 1.9], [9.0, 10.15, 4.08], [7.92, 0.36, 1.66], [5.21, 3.03, 10.23], [3.4, 5.73, 1.17], [2.89, 9.47, 5.87], [10.34, 1.63, 2.26], [5.45, 5.89, 4.5], [6.61, 9.06, 9.96], [5.25, 7.97, 6.37], [3.85, 1.71, 5.66]], "O": [[8.15, 8.31, 5.9], [9.33, 9.85, 9.94], [9.87, 7.59, 7.92], [10.27, 4.35, 3.7], [10.12, 2.83, 9.56], [3.19, 3.47, 7.72], [5.55, 2.02, 7.61], [8.87, 5.65, 5.74], [1.26, 7.11, 2.13], [3.34, 5.86, 6.35], [1.49, 4.39, 0.46], [8.81, 7.2, 0.11], [1.77, 3.62, 5.55], [9.32, 1.86, 5.58], [0.71, 7.71, 5.47], [7.76, 5.21, 3.21], [1.79, 0.78, 4.1], [2.31, 5.55, 3.83], [5.84, 1.65, 1.85], [6.27, 8.47, 3.79], [4.13, 10.16, 0.38], [9.48, 1.25, 8.0], [7.51, 6.51, 8.13], [5.96, 4.01, 2.07], [4.32, 10.34, 3.65], [4.58, 9.85, 8.18], [5.8, 6.8, 1.87], [0.89, 7.9, 10.04], [3.75, 7.58, 3.1], [2.12, 3.15, 3.02], [9.63, 7.42, 3.44], [6.05, 3.24, 5.25], [0.2, 9.8, 6.42], [10.17, 5.41, 9.23]], "Si": [[10.33, 1.08, 6.57], [3.96, 8.84, 7.04], [7.78, 10.27, 10.34], [10.25, 4.3, 0.05], [3.58, 5.02, 7.74], [1.61, 1.65, 2.71], [10.03, 7.02, 9.39], [9.46, 0.16, 2.51], [4.86, 6.41, 0.55], [5.35, 7.23, 3.43], [5.57, 1.88, 5.98], [1.53, 8.61, 6.52], [2.62, 2.58, 6.49], [4.95, 9.2, 9.62], [8.61, 2.4, 8.86], [0.43, 9.38, 0.22], [8.1, 1.13, 4.69], [2.68, 6.48, 2.58], [6.65, 5.13, 8.52], [1.54, 4.19, 4.08], [4.94, 6.28, 6.08], [3.23, 0.36, 4.78], [6.17, 2.44, 9.02]]}}, "density": {"method": "The volume that VASP's r²SCAN+rVV10 gave after the learned potential's quench.", "known_error": "It was 4% from the measured density (root mean square) in 45 oxide glasses and dense films.", "g_per_cm3": 2.79}, "thermal_conductivity": {"method": "Calculated by the harmonic theory of Allen and Feldman, in r²SCAN+rVV10 without spin, by our plane-wave PAW DFT code. That relaxed the cell's atoms again at its volume, to 0.003 eV/Å, and found its force constants by perturbation theory, at 500 eV and Γ. They were interpolated to 4×4×4 wavevectors, with the long-ranged forces of the Born charges. A mode's diffusivity sums its couplings to the others by the heat flux, and we gave that sum's delta function a Gaussian's standard deviation of 1.8 meV, which is four spacings of the lower half of the modes. The modes have Bose–Einstein statistics, and the structure is frozen at every temperature. Anharmonicity, the long free paths of sound waves, any electrons' heat and a film's interfaces are left out.", "known_error": "It usually reads low, and it failed its check on films. For about 55 bulk oxide glasses at room temperature, it gave a median 0.8 of the measured value, and 0.65 to 1.1 for eight in ten. About a quarter of those were measured as diffusivities, which we multiplied by our own heat capacities. For 19 oxide and nitride films the median was 0.8 too, but that range was 0.5 to 1.6, and it predicted the changes between one laboratory's films no better than assuming none. In–Zn and In–Ga–Zn oxides read 0.45 to 0.75, and no oxide of Hf or Zr could be checked. Other temperatures are nearly unchecked, and the cold values can be much lower still, as Si₃N₄'s was at 100 K.", "cautions": ["Some of these results are doubtful; see the notes after them."], "at_300_k_w_per_m_k": 1.18, "along_x_y_and_z_at_300_k_w_per_m_k": [1.16, 1.14, 1.25], "by_temperature_w_per_m_k": {"100 K": 0.473, "150 K": 0.735, "200 K": 0.93, "250 K": 1.07, "300 K": 1.18, "400 K": 1.33, "500 K": 1.42, "600 K": 1.48}, "notes_on_the_results": {"cautions": ["In this cell, halving or doubling the Gaussian changes the value at 100 K by 12%."]}}, "dielectric_response": {"method": "Perturbation theory in r²SCAN+rVV10 by our DFT code, on a shifted 2×2×2 mesh, with the ions' part from the harmonic modes at Γ. One soft mode can dominate that part in a cell.", "known_error": "These weren't themselves checked against measurements. In 356 oxide cells both constants were a median 2% above those of a method in VASP, whose static constant erred by about 25% against measured oxides. That one was 1.6 to 1.8 times too high for five of nine films with much La or Zr, and only 0.4 to 0.6 of the four highest measured constants, those of Nb₂O₅, SrTa₂O₆, LaLuO₃ and a bismuth borate.", "electronic_dielectric_constant": 3.09, "static_dielectric_constant": 6.53, "mean_born_charges_e": {"Al": 2.77, "B": 2.12, "N": -2.16, "O": -1.84, "Si": 3.22}}, "run_times": ["r²SCAN+rVV10 relaxation, perturbation theory with a field and Allen–Feldman sums in our DFT code (97 atoms): 309 s on 16 vCPUs (AMD EPYC)."]}